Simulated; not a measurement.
{"formula": "Ba2CuTaS5", "space_group": "Cmc2_1", "property": "band gap", "method": {"name": "HSE06, without phonons or spin–orbit coupling, but for the values that name the coupling", "program": "dft", "known_error": "In our tests on nine compounds of Cu with an early transition metal, HSE06 was usually too wide, by 0.3 eV on average, and in two such oxides of Ag it was within 0.25."}, "notes": ["The change that spin–orbit coupling makes to the gap is from HSE06 made self-consistent with it.", "The remaining notes are on the crystal's structure and ground state.", "r²SCAN puts Cu's and Ag's filled d levels too high, so such a compound's gap is typically 0.6 to 1.1 eV too narrow, and can close."], "caution": "Some of these results are doubtful; see the notes after them.", "values": {"band_gap_eV": 0.26, "gap_type": "direct", "valence_top_at": "Γ", "conduction_bottom_at": "Γ", "least_direct_gap_eV": 0.26, "band_gap_with_spin_orbit_eV": 0.26, "least_direct_gap_with_spin_orbit_eV": 0.26}, "structure": {"cell": {"a": 3.854, "b": 17.983, "c": 12.485}, "sites": [["Ba", "4a", 0, 0.1138, 0], ["Ba", "4a", 0, 0.1227, 0.3754], ["Cu", "4a", 0, 0.4208, 0.2488], ["Ta", "4a", 0, 0.1986, 0.677], ["S", "4a", 0, 0.0684, 0.6463], ["S", "4a", 0, 0.2896, 0.0452], ["S", "4a", 0, 0.3004, 0.3135], ["S", "4a", 0, 0.3358, 0.6838], ["S", "4a", 0, 0.4946, 0.3962]], "relaxed_in": "r²SCAN", "starting_structure": "a calculated one from the Alexandria database"}, "ground_state": {"method": "r²SCAN", "program": "dft", "energy_above_hull_meV_per_atom": 82, "band_gap_eV": 0.0, "band_gap_with_spin_orbit_eV": 0.0, "magnetic_order": "none"}, "notes_on_the_results": {"notes": ["In so narrow a gap the coupling may have inverted the bands, which this calculation doesn't check."]}, "run_times": {"this_property": ["HSE06 single point with band energies, 4 runs (18 atoms, 60 k-points): from 53 s (bands at 6 k-points) to 60 s (bands at 4 k-points) on 32 vCPUs (AMD EPYC), summing to 3.7 min.", "HSE06 single point with band energies, 4 runs (18 atoms): from 23 s (10 k-points, bands at 3 k-points) to 50 s (24 k-points, bands at 4 k-points) on 16 vCPUs (AMD EPYC), summing to 2.4 min.", "HSE06 single point (18 atoms, 60 k-points): 41 s on 32 vCPUs (AMD EPYC).", "HSE06 single point, 2 runs (18 atoms): 16 s (10 k-points) and 39 s (24 k-points) on 16 vCPUs (AMD EPYC).", "HSE06+SOC single point with band energies, 3 runs (18 atoms, 24 k-points): from 5.9 min (bands at 2 k-points) to 6.2 min (bands at 4 k-points) on 16 vCPUs (AMD EPYC), summing to 18 min.", "Together these used 8.1 vCPU-hours."]}}